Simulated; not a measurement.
{"step": "N(CH3)2* + N2H4* → HN(CH3)2* + NH2NH*", "face": "Mo(110)", "about": "Part of a network of reactions for the thermal atomic layer deposition of Mo on itself. The slab was cut from the crystal at rev-vdW-DF2's lattice (a = 3.149 Å), and is 6.7 Å thick, with its lowest 50% of atoms held. In rev-vdW-DF2's tests of this slab with Cl, CO and an adatom, a finer k-mesh than the energies' moved an energy of adsorption by up to 0.03 eV (1.5%), a wider cell (where the site was the same) by 0.02 eV (0.8%), and more held layers by 0.02 eV (0.9%), where the percentages are of those energies' mean size. ", "method": "Plane-wave PAW DFT in our DFT code. rev-vdW-DF2 made the structures and vibrations, from starts that learned potentials proposed, and r²SCAN+rVV10, optB88-vdW and RPBE are single points on those structures. optB88-vdW is close kin to rev-vdW-DF2, so their agreement shows little, and RPBE has no dispersion, so it binds large fragments too weakly. A star marks what is adsorbed. Each fragment is alone in its cell on a clean face, where a film that grows is crowded and rough. Energies are electronic, with no zero-point energy unless they say so. The slab is Mo64, with its lowest 32 atoms held, in a cell of 1.12 nm² by 25 Å, with a dipole correction. Its k-mesh is 2×2 shifted for structures and 3×3 for energies, which are extrapolated from a Gaussian smearing of 0.2 eV. Each energy had a search for lower electronic states. rev-vdW-DF2's also tested for a magnet, and the other methods have spin only where it found one. Wavenumbers are with the slab held still, so by the reduced mass the stretch of a bond to one of its atoms is too low, by up to about half where that atom is much the lighter. Reactants and products are each at their lowest found, and apart, from runs that aren't among those timed here. Atoms count as bonded within 1.22 times the sum of their covalent radii plus 0.1 Å, and hollows of different stacking aren't told apart.", "search": "The learned potential PET-MAD began 18 scans and 40 guesses with the bonds half made, and refined the lowest, which it also tried at 24 other places. Another learned potential climbed from 32 copies of the lowest tops. DFT tried 2 of the lowest paths, and a lower one may exist. Moves between sites and conformers are taken to be faster than the step. One calculator jumped between all these structures, which is the likely cause of any warning on its trajectory's energy.", "known_errors": ["Against 15 barriers of small molecules on Ru, Rh, Ir and NiAl, derived from measurements (three are those of functionals that match molecular beams, one of them RPBE), the mean absolute error was 0.41 eV (46% of the mean size) in rev-vdW-DF2, 0.50 (55%) in r²SCAN+rVV10, 0.35 (39%) in optB88-vdW and 0.16 (18%) in RPBE. On average rev-vdW-DF2 put the 7 from the gas 0.56 eV (77%) too low, the 5 splittings on the surface 0.29 eV (31%) too low and the 3 recombinations 0.28 eV (22%) too high. In rev-vdW-DF2, 29 differences between them of over 0.2 eV (0.87 on average) were 58% off, and 86% had the right sign. So rev-vdW-DF2 missed our pass mark (0.2 eV and 25%, with differences under 50% off and 85% right in sign). RPBE met it. Trends between faces are barely tested. No measured case had a halogen, a precursor or a large ligand, or was on Mo or a silicide.", "A random 162 steps were searched again on PET-MAD alone, about three times as hard and from another seed. In rev-vdW-DF2 its top was over 0.1 eV lower (about 14% of a typical barrier) in 24, and that much higher in 11. Only 10 of the lower ones were converged saddles that lead to the products, and those were at most 0.5 eV lower.", "As a test of the program alone, VASP made r²SCAN+rVV10 single points on the same structures for 1099 steps of smaller fragments without spin. Its barriers differed from our DFT code's by a mean 0.004 eV (0.6% of their mean size), and by at most 0.03."], "outcome": "The top is a saddle that was converged on DFT's forces, with a negative curvature along its mode. DFT relaxations from its two sides gave the structures before and after it. Those could stop at 0.05 eV/Å, so either may be a shelf and no true minimum.", "top_above_the_reactants_eV": {"rev-vdW-DF2": 0.58, "r²SCAN+rVV10": 0.63, "optB88-vdW": 0.57, "RPBE": 0.57, "range": "0.06 eV, 10% of their mean size (0.06 eV without RPBE)"}, "reaction_energy_eV": {"rev-vdW-DF2": -0.5, "r²SCAN+rVV10": -0.52, "optB88-vdW": -0.53, "RPBE": -0.64, "range": "0.14 eV, 26% of their mean size (0.03 eV without RPBE)", "signs": "agree"}, "rates": {"about": "By transition-state theory, at kT/h over the highest in free energy of the top and the two sides, with no tunnelling, diffusion or count of equivalent paths. Where two fragments meet, a constant is per site, and is to be multiplied by both coverages. The adsorbate's atoms vibrate harmonically on a rigid slab, with imaginary modes and those under 50 cm⁻¹ raised to that, which understates the entropy of what is loosely bound.", "°C": [200, 300, 400], "forward": {"rev-vdW-DF2_zero_point_change_to_the_top_eV": -0.11, "rev-vdW-DF2_prefactor_over_the_top_at_300_°C_per_s": "4.2e+12", "log10_rate_constant_per_s": {"rev-vdW-DF2": [7.6, 8.5, 9.1], "r²SCAN+rVV10": [7.0, 8.0, 8.7], "optB88-vdW": [7.8, 8.6, 9.2], "RPBE": [7.8, 8.6, 9.2], "range": [0.8, 0.6, 0.5], "range_without_RPBE": [0.8, 0.6, 0.5]}}, "backward": {"rev-vdW-DF2_zero_point_change_to_the_top_eV": -0.17, "rev-vdW-DF2_prefactor_over_the_top_at_300_°C_per_s": "3.5e+12", "log10_rate_constant_per_s": {"rev-vdW-DF2": [2.8, 4.5, 5.7], "r²SCAN+rVV10": [2.1, 3.9, 5.3], "optB88-vdW": [2.7, 4.4, 5.7], "RPBE": [1.4, 3.4, 4.8], "range": [1.4, 1.1, 0.9], "range_without_RPBE": [0.7, 0.6, 0.4]}}}, "in_rev-vdW-DF2": {"apart": {"N(CH3)2*": "N to 2 Mo", "N2H4*": "N to 1 Mo (×2)", "HN(CH3)2*": "N to 1 Mo", "NH2NH*": "N to 2 Mo; N to 1 Mo"}, "along_the_path": {"before": {"eV_against_the_top_on_the_structures_mesh": -0.1, "parting_N13–H14_Å": 1.05, "forming_N5–H14_Å": 1.92, "bonded": "N to 1 Mo (×3)"}, "top": {"eV_against_the_top_on_the_structures_mesh": 0.0, "parting_N13–H14_Å": 1.22, "forming_N5–H14_Å": 1.38, "bonded": "N to 1 Mo (×3)"}, "after": {"eV_against_the_top_on_the_structures_mesh": -0.24, "parting_N13–H14_Å": 1.78, "forming_N5–H14_Å": 1.05, "bonded": "N to 1 Mo (×3)"}}, "at_the_top": {"bonds_to_the_slab_Å": {"N5–Mo(s)": [2.16], "N10–Mo(s)": [2.27], "N13–Mo(s)": [2.21]}, "own_bonds_Å": {"C1–N5": 1.47, "N5–C6": 1.46, "N10–N13": 1.46, "N13–H14": 1.22}, "bader_charge_e": -0.53, "bader_charges_e": {"C1": 0.31, "N5": -1.08, "C6": 0.31, "N10": -0.74, "N13": -0.8}, "work_function_eV": {"clean": 4.84, "with_it": 3.65}, "d_band_centre_of_the_bonded_atoms_when_clean_eV": -0.21, "largest_move_of_a_slab_atom_Å": 0.17, "wavenumbers_cm-1": "823i 46 104 130 159 196 206 232 276 283 292 345 413 476 511 641 698 894 906 1010 1050 1060 1100 1108 1174 1181 1273 1359 1382 1402 1414 1427 1436 1456 1548 1658 2792 2842 2863 2890 2899 2931 3236 3317 3331", "structure_Å": "C1 0.00 0.00 3.11; H2 -0.10 1.10 3.11; H3 0.12 -0.33 4.17; H4 -0.95 -0.41 2.72; N5 1.13 -0.45 2.30; C6 2.38 0.02 2.90; H7 2.51 1.11 2.81; H8 3.26 -0.47 2.41; H9 2.43 -0.25 3.97; N10 -0.18 -3.40 2.22; H11 -0.69 -2.86 2.94; H12 -0.28 -4.40 2.44; N13 1.23 -3.03 2.19; H14 1.22 -1.82 2.36; H15 1.76 -3.57 2.89; Mo(s) 0.95 -0.43 0.14; Mo(s) -0.93 -3.07 0.09; Mo(s) 1.90 -3.15 0.09"}}, "run_times": ["a search for a fragment's poses with the learned potential PET-MAD (73 atoms): 129 s on 16 vCPUs (AMD EPYC).", "a search for a step's saddles with the learned potential PET-MAD (79 atoms): 2,005 s on 16 vCPUs (AMD EPYC).", "rev-vdW-DF2 search for a saddle and its ends in our DFT code, with the learned potential PET-MAD choosing the steps (79 atoms): 696 s on 16 vCPUs (AMD EPYC).", "rev-vdW-DF2 relaxation of a slab in our DFT code (64 atoms): 29 s on 16 vCPUs (AMD EPYC).", "rev-vdW-DF2 single point on a slab in our DFT code, with a search for lower electronic states, 3 runs (64 to 79 atoms): 20 to 389 s each on 16 vCPUs (AMD EPYC).", "r²SCAN+rVV10 single point on a slab in our DFT code, with a search for lower electronic states, 2 runs (64 to 79 atoms): 166 to 257 s each on 16 vCPUs (AMD EPYC).", "optB88-vdW single point on a slab in our DFT code, with a search for lower electronic states, 2 runs (64 to 79 atoms): 41 to 88 s each on 16 vCPUs (AMD EPYC).", "RPBE single point on a slab in our DFT code, with a search for lower electronic states, 2 runs (64 to 79 atoms): 45 to 61 s each on 16 vCPUs (AMD EPYC).", "searches for saddles and their ends with a learned potential, and not DFT (79 atoms): 5 s on one shared H100.", "rev-vdW-DF2 force constants of an adsorbate by finite differences in our DFT code, 3 runs (79 atoms): 426 to 584 s each on 16 vCPUs (AMD EPYC)."]}